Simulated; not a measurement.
{"formula": "TlTaS3", "space_group": "Pnma", "property": "the gap and the moments in a hybrid functional", "method": {"name": "a hybrid functional, starting from the crystal as relaxed in r²SCAN", "program": "dft", "settings": {"hybrid": "r2SCAN0"}, "run_in": "r²SCAN0", "as_run": ["The DFT code calculated the crystal as relaxed in r²SCAN, with no atom moved, in r²SCAN0, which has 25% exact exchange at every range, with the rest of exchange and correlation from r²SCAN."], "in_general": "Bands and any moments are made self-consistent in the hybrid from the ground state's magnetic order, with atoms held and without spin–orbit coupling. The less a crystal screens, the more exact exchange it needs. In our tests against 125 nonmagnetic solids' measured gaps, HSE06 was mostly nearer where PBE0 gave under 5 eV, which averaged 0.5 too wide. PBE0 was nearer above. Beyond 6.5 eV both fell short. The DFT code gives the levels and the moments, and our own scripts find the band edges among them.", "caveats": ["Spin–orbit coupling, which is left out, may narrow this gap. In our tests on 202 insulators with thallium, pooled over methods from PBE and r²SCAN to hybrids and G₀W₀, it took 0.15 eV off the gap in the median, and up to 1.0."]}, "notes": ["The DFT code calculated the crystal as relaxed in r²SCAN, with no atom moved, in r²SCAN0, which has 25% exact exchange at every range, with the rest of exchange and correlation from r²SCAN."], "structure": {"cell": {"a": 9.34, "b": 3.519, "c": 14.456}, "sites": [["Tl", "4c", 0.0253, 0.25, 0.1726], ["Ta", "4c", 0.3389, 0.25, 0.9305], ["S", "4c", 0.2461, 0.25, 0.7875], ["S", "4c", 0.3082, 0.25, 0.5], ["S", "4c", 0.479, 0.25, 0.0982]], "relaxed_in": "r²SCAN", "starting_structure": "a measured one from the Crystallography Open Database"}, "values": {"band_gap_by_r²SCAN0_in_eV": 1.92}, "notes_on_the_results": {"notes": ["Band gap (r²SCAN0): 1.92 eV, indirect, from a point near k = (0.08, 0, 0) to a point near k = (0.25, 0, 0). At their nearest, the two edges' k-points lie 0.11 Å⁻¹ apart. The least direct gap is 1.94 eV, at a point near k = (0.17, 0, 0). Spin–orbit coupling, which is left out, may narrow this gap. In our tests on 202 insulators with thallium, pooled over methods from PBE and r²SCAN to hybrids and G₀W₀, it took 0.15 eV off the gap in the median, and up to 1.0. r²SCAN's own gap is 0.72 eV, and its least direct gap is 0.74 eV. Here k is in the reciprocal axes of the conventional cell."]}, "run_times": {"this_calculation": ["r²SCAN0 single point (20 atoms, 32 k-points): 30 s on 32 vCPUs (AMD EPYC).", "r²SCAN0 single point with band energies (20 atoms, 32 k-points, bands at 5 k-points): 28 s on 32 vCPUs (AMD EPYC).", "Together these used 31 vCPU-minutes."]}}